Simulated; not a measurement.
{"formula": "Nb6FeAs2", "space_group": "P-62m", "property": "plasma frequency and Fermi velocity", "method": {"name": "r²SCAN", "program": "The DFT code and BoltzTraP2 26.3.1", "known_error": "In our tests on 28 metals, its plasma frequencies missed the measured ones by 13% in the median and were mostly too high, most of all in the magnets Fe and FeSn, at 1.7 and 2.6 times the measured."}, "notes": ["BoltzTraP2 interpolated the bands from 168 irreducible k-points. The sums over the Fermi surface are at 300 K, without spin–orbit coupling. The plasma frequency is Drude's, unscreened. All electrons are taken to have one mean free path λ, which isn't calculated. Correlations that make electrons heavier are left out.", "These are the figures of the magnetic order that is given, and can change much with that order.", "The remaining notes are on the crystal's structure and ground state.", "r²SCAN puts the magnetic metals Cr, Fe and Co too low in energy beside many of their compounds, so one that has been made can seem unstable, most of all where that element is among its competing phases.", "r²SCAN can give a metal moments that are too large, or that the real one lacks, and can choose the wrong order."], "values": {"plasma_frequency_eV": 2.6, "rms_fermi_velocity_1e5_m_per_s": 2.48, "resistivity_times_mean_free_path_1e-16_ohm_m2": 19.6, "lowest_plasma_frequency_eV": 2.54, "highest_plasma_frequency_eV": 2.73, "resistivity_times_mean_free_path_along_best_axis_1e-16_ohm_m2": 18.8, "resistivity_times_mean_free_path_along_worst_axis_1e-16_ohm_m2": 20.0}, "structure": {"cell": {"a": 7.075, "c": 3.44}, "sites": [["Nb", "3f", 0.413, 0, 0], ["Nb", "3g", 0.7512, 0, 0.5], ["Fe", "1a", 0, 0, 0], ["As", "2d", "1/3", "2/3", 0.5]], "relaxed_in": "r²SCAN", "starting_structure": "a calculated one from the Alexandria database"}, "ground_state": {"method": "r²SCAN", "program": "dft", "energy_above_hull_meV_per_atom": 65, "magnetic_order": "antiferromagnetic"}, "notes_on_the_results": {"notes": ["The plasma frequency is 2.54 eV in the ab plane and 2.73 along c, with a root mean square of 2.60. On their own k-mesh, these sums have 0.70 states per eV and atom at the Fermi level.", "The resistivity times λ is 20.0 × 10⁻¹⁶ Ω m² in the ab plane and 18.8 along c, with a harmonic mean of 19.6."]}, "run_times": {"this_property": ["r²SCAN single point with band energies, 5 runs (18 atoms, 7×7×7 k-mesh, spin-polarised): from 43 s (bands at 32 k-points) to 3.0 min (bands at 320 k-points) on 16 vCPUs (AMD EPYC), summing to 8.9 min.", "BoltzTraP2, band interpolation and Boltzmann transport, 3 runs (18 atoms, 22 bands): from 4 s (32 irreducible k-points) to 5 s (168 irreducible k-points) on 4 vCPUs (AMD EPYC), summing to 13 s.", "Together these used 2.4 vCPU-hours."]}}